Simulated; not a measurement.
{"formula": "CuMnSe4", "space_group": "P2_1/c", "property": "electric field gradients and quadrupole couplings", "method": {"name": "r²SCAN", "program": "dft", "known_error": "In our tests on 74 crystals, none a known magnet or with a U, 83 quadrupole couplings lay typically 10% from the measured ones, but small ones can be far off, and in four salts with nearly degenerate d orbitals Fe's Mössbauer splittings were mostly 1.6 to 3 times too large."}, "notes": ["The gradients are for atoms at rest. Vzz is the tensor's principal value of largest size. A coupling is the size of eQVzz/h, for the isotope's tabulated quadrupole moment Q (Stone, IAEA, INDC(NDS)-0833, 2021). A site's number counts its element's sites in the structure's order.", "The gradients are those of the magnetic state, whose order, uneven filling of the orbitals or slight distortion can give a site a gradient or an asymmetry that the structure's symmetry forbids. Where it makes a site's atoms differ, the largest is given. An NQR line leaves out the hyperfine field of that order, which would split it.", "The remaining notes are on the crystal's structure and ground state.", "Without a U, r²SCAN can turn an insulating sulfide or selenide with moments into a metal, as r²SCAN did GaV₄S₈ in our tests, though most such metals had no gap in HSE06 either.", "r²SCAN can give a metal moments that are too large, or that the real one lacks, and can choose the wrong order."], "caution": "Some of these results are doubtful; see the notes after them.", "structure": {"cell": {"a": 6.244, "b": 6.253, "c": 6.265, "beta": 90.35}, "sites": [["Cu", "2a", 0, 0, 0], ["Mn", "2d", 0.5, 0, 0.5], ["Se", "4e", 0.1034, 0.1119, 0.3891], ["Se", "4e", 0.3838, 0.606, 0.3943]], "relaxed_in": "r²SCAN", "starting_structure": "a calculated one from the Materials Project"}, "values": {"sites": {"Cu": {"Vzz_1e21_V_per_m2": -0.44, "asymmetry": 0.73, "Vzz_axis": "at 12° to its shortest bond (to Se)", "isotope": "63Cu", "quadrupole_coupling_size_MHz": 2.35, "highest_NQR_line_MHz": 1.27}, "Mn": {"Vzz_1e21_V_per_m2": 0.84, "asymmetry": 0.9, "isotope": "55Mn", "quadrupole_coupling_size_MHz": 6.71, "highest_NQR_line_MHz": 1.8}, "Se1": {"Vzz_1e21_V_per_m2": 43.0, "asymmetry": 0.08}, "Se2": {"Vzz_1e21_V_per_m2": 45.0, "asymmetry": 0.04}}}, "ground_state": {"method": "r²SCAN", "program": "dft", "energy_above_hull_meV_per_atom": 38, "magnetic_order": "ferromagnetic"}, "notes_on_the_results": {"notes": ["At Cu, a coarser mesh of k-points changes the gradient by 11%.", "By Löwdin's projections, Cu's d orbitals hold 9.70 electrons, and dxy + dx²−y² − (dxz + dyz)/2 − dz² is 0.00, with z along the axis of Vzz. These counts move charge from anions to cations, so they compare only between sites with like neighbours, and to about 0.03 electron. A positive imbalance makes Vzz more positive, but uneven p orbitals, which aren't counted, often outweigh it.", "At Mn, Se1 and Se2, a coarser mesh of k-points may change the gradient by up to a quarter, or by 0.04 × 10²¹ V/m² where it is small.", "Where the asymmetry is near 1, Vzz's sign and axis say little."]}, "run_times": {"this_property": ["r²SCAN single point with electric field gradients, 2 runs (12 atoms, spin-polarised): 91 s (360 k-points) and 2.5 min (700 k-points) on 16 vCPUs (Intel Xeon).", "r²SCAN single point (12 atoms, 360 k-points, spin-polarised): 50 s on 16 vCPUs (AMD EPYC).", "Together these used 78 vCPU-minutes."]}}